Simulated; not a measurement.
{"material": "amorphous Ga₀.₉Zr₀.₁O₁.₅₅ on monolayer WS₂", "family": "amorphous insulators on monolayer channels", "design": {"channel": "WS2", "host": "Ga", "guest": "Zr", "share": 0.1, "nitrogen": 0}, "what": "one periodic stack of amorphous Ga₀.₉Zr₀.₁O₁.₅₅ and monolayer WS₂, with two interfaces", "formula": "Ga46W12Zr5H8O83S24", "method": "A stack is periodic, with one perfect trigonal prismatic sheet of 12 formula units between the two faces of a film of the insulator. The film was melted and quenched alone by the learned potential PET-MAD, with every mass set to 25 u, and four hydrogens on each face, which extra anions balance (two H₂O in an oxide). Restraints kept it within 21 Å, the anions apart, and each hydrogen on an anion near its face. That potential, with D3's dispersion, laid the sheet on the film and set the stack's height. Then r²SCAN+rVV10 relaxed its atoms for up to about eight steps at Γ, and r²SCAN at one other k-point lined up the sheet and the film's middle by the potentials at their atoms. The insulator's edges are medians over 6 cells of the glass alone, which PET-MAD quenched and r²SCAN relaxed. They are from PBE0 with 1/ε∞ of exact exchange, in one snapshot of PET-MAD's zero-point and 300 K vibrations. The sheet is cut from the 2H crystal, as r²SCAN+rVV10 relaxes that. Its edges are the free sheet's in HSE06, each moved as spin–orbit coupling moves r²SCAN's. The code is our DFT code, but for the crystal, the spin–orbit shifts and the glass's ε∞, which are VASP's.", "check_against_measurements": {"summary": "This method failed its check, against 20 barriers for holes by photoemission on MoS₂ and WS₂ of one or more layers. A change of insulator was 1.31 eV off (root mean square), where 0.5 was allowed and predicting no change gives 1.28. The values were 1.0 eV off, and the worst, one each of TiO₂ and ZnO, 2.5 eV. Three changes of channel on silica were 0.95 eV off, against 0.57. Six conduction edges by internal photoemission were from 0.4 eV too low to 1.4 eV too high. These figures are from before hydrogen was tethered to the anions in the melt. The channel's gap, which the barrier for electrons subtracts, is unchecked, as are the density, the permittivity and the bonds.", "properties": {}}, "caveats": ["The barriers rest on the dipoles of the film's faces, which the potential and the assumed amount of hydrogen set, and the standard errors leave that out. The potential feels no long-range field, and nothing keeps a film unpolarised. So a stack's barriers are for the film's middle, between faces whose own can differ by 2 eV. An insulator that is grown on a sheet may meet it quite differently, and its screening of the sheet's gap isn't included.", "A stack has a gap if r²SCAN gives it over 0.3 eV at its one k-point. The others are averaged in, and the mean is unsound if they are the majority.", "By our own rule, a cell is partly crystallised if its cations' strongest Bragg peak is over half a perfect crystal's. Glassy ones have 0.15 to 0.4 of it, and some lie between.", "The hybrid's gaps of these glasses can miss those of real films by about 2 eV either way. Silica's is 9.9 eV against a measured 8.9 (Afanas'ev and Stesmans, 2000).", "The quick quench leaves defects in some films, such as molecules of water, or silicon with under four anions."], "this_stack": {"electron_barrier_ev": -0.147, "hole_barrier_ev": 2.976, "r2scan_gap_at_one_k_point_ev": 2.097}, "mean_of_all_stacks": {"electron_barrier_ev": -0.029, "hole_barrier_ev": 2.863, "percent_with_a_gap": 100.0}, "partly_crystallised": false, "strongest_bragg_peak_of_the_cations": 0.195, "closest_pair_across_without_hydrogen": {"atoms": "S–O", "angstrom": 2.94}, "hydrogens_on_no_anion": 0, "oxygens_with_two_or_more_hydrogens": 0, "quench_ps": 15.0, "structure_from_learned_potential": {"lattice_angstrom": [[10.97, 0.0, 0.0], [-5.485, 9.5, 0.0], [0.0, 0.0, 25.39]], "sites_fractional": [["W", 0.1959, 0.6641, 0.0605], ["S", 0.8625, 0.3303, 0.9986], ["S", 0.863, 0.3298, 0.121], ["W", 0.3629, 0.9979, 0.0606], ["S", 0.0296, 0.6648, 0.9992], ["S", 0.0287, 0.6637, 0.1218], ["W", 0.1959, 0.1646, 0.0602], ["S", 0.8643, 0.8303, 0.9991], ["S", 0.8621, 0.8315, 0.122], ["W", 0.3626, 0.4975, 0.0603], ["S", 0.0294, 0.1638, 0.9984], ["S", 0.0285, 0.1636, 0.1216], ["W", 0.5306, 0.8312, 0.0599], ["S", 0.1966, 0.4984, 0.9989], ["S", 0.196, 0.4978, 0.1218], ["W", 0.5294, 0.3312, 0.06], ["S", 0.1958, 0.9969, 0.9991], ["S", 0.1963, 0.9987, 0.1219], ["W", 0.6968, 0.6641, 0.0602], ["S", 0.3625, 0.3313, 0.9986], ["S", 0.363, 0.3317, 0.1217], ["W", 0.8632, 0.9973, 0.0597], ["S", 0.5298, 0.664, 0.9988], ["S", 0.5302, 0.6649, 0.1215], ["W", 0.6957, 0.1636, 0.06], ["S", 0.3626, 0.8312, 0.999], ["S", 0.3653, 0.8312, 0.1211], ["W", 0.8621, 0.497, 0.0603], ["S", 0.5288, 0.1635, 0.9987], ["S", 0.5298, 0.1654, 0.1214], ["W", 0.0294, 0.8309, 0.0609], ["S", 0.6965, 0.4979, 0.9985], ["S", 0.6959, 0.4977, 0.1218], ["W", 0.0298, 0.3305, 0.06], ["S", 0.6965, 0.9978, 0.9983], ["S", 0.6971, 0.9972, 0.121], ["O", 0.3757, 0.7095, 0.6393], ["O", 0.2247, 0.8369, 0.2185], ["Ga", 0.9207, 0.3152, 0.6654], ["Ga", 0.9857, 0.1417, 0.7625], ["O", 0.8853, 0.6769, 0.7108], ["O", 0.2938, 0.1226, 0.53], ["O", 0.8526, 0.7821, 0.3645], ["O", 0.3684, 0.9403, 0.5892], ["O", 0.9665, 0.1762, 0.6217], ["Ga", 0.2502, 0.4832, 0.4107], ["O", 0.755, 0.8567, 0.8974], ["O", 0.5562, 0.4896, 0.5288], ["O", 0.1689, 0.2988, 0.387], ["Zr", 0.3388, 0.8752, 0.669], ["Ga", 0.0331, 0.8223, 0.385], ["O", 0.7281, 0.7554, 0.7841], ["O", 0.6236, 0.9153, 0.3842], ["Ga", 0.0719, 0.4289, 0.5194], ["O", 0.2891, 0.7248, 0.7375], ["O", 0.6021, 0.4909, 0.7231], ["O", 0.6646, 0.1299, 0.3246], ["O", 0.2659, 0.9579, 0.7286], ["O", 0.8378, 0.9081, 0.6781], ["O", 0.0825, 0.5995, 0.2513], ["O", 0.3237, 0.9098, 0.4874], ["Ga", 0.2825, 0.7075, 0.2471], ["O", 0.5903, 0.627, 0.6254], ["O", 0.3261, 0.1283, 0.3644], ["O", 0.3644, 0.5898, 0.3533], ["Ga", 0.4289, 0.7856, 0.369], ["O", 0.6027, 0.3898, 0.6312], ["Ga", 0.0179, 0.9857, 0.4979], ["Ga", 0.2763, 0.5858, 0.6933], ["O", 0.6112, 0.5946, 0.3021], ["O", 0.874, 0.973, 0.4499], ["O", 0.3801, 0.0828, 0.2673], ["O", 0.8614, 0.6144, 0.5889], ["Zr", 0.98, 0.1901, 0.4302], ["Zr", 0.8994, 0.4556, 0.3996], ["O", 0.0096, 0.4013, 0.3443], ["O", 0.432, 0.4797, 0.8171], ["Ga", 0.7516, 0.0171, 0.3263], ["O", 0.1145, 0.4378, 0.6645], ["Ga", 0.942, 0.6611, 0.5216], ["O", 0.0885, 0.6127, 0.52], ["Ga", 0.8739, 0.8237, 0.7362], ["Ga", 0.7737, 0.7873, 0.4302], ["Ga", 0.6999, 0.8723, 0.8327], ["O", 0.052, 0.6721, 0.4152], ["O", 0.893, 0.9758, 0.5551], ["O", 0.7273, 0.8966, 0.2753], ["Ga", 0.5395, 0.7555, 0.6054], ["O", 0.6504, 0.0728, 0.5264], ["Ga", 0.6839, 0.4832, 0.3265], ["O", 0.7489, 0.5132, 0.8048], ["Ga", 0.949, 0.4304, 0.2791], ["Ga", 0.602, 0.0804, 0.3944], ["Ga", 0.4184, 0.539, 0.2909], ["Ga", 0.4504, 0.1284, 0.7436], ["O", 0.068, 0.4285, 0.4438], ["O", 0.3668, 0.8195, 0.3048], ["O", 0.4334, 0.3115, 0.4584], ["Ga", 0.7316, 0.2412, 0.4883], ["Ga", 0.281, 0.3441, 0.7645], ["O", 0.3402, 0.3379, 0.6153], ["Ga", 0.6708, 0.5408, 0.5858], ["Ga", 0.4534, 0.8495, 0.775], ["O", 0.363, 0.4863, 0.7123], ["O", 0.668, 0.9474, 0.6136], ["O", 0.5078, 0.7772, 0.8262], ["Ga", 0.3201, 0.9614, 0.3256], ["Ga", 0.6283, 0.2452, 0.6506], ["O", 0.0575, 0.8581, 0.5357], ["O", 0.5667, 0.3239, 0.2902], ["Zr", 0.3216, 0.3243, 0.5273], ["Ga", 0.0503, 0.7511, 0.2586], ["O", 0.2938, 0.3392, 0.2907], ["Ga", 0.8095, 0.1018, 0.5686], ["O", 0.804, 0.2265, 0.4188], ["O", 0.7918, 0.4314, 0.4853], ["O", 0.1343, 0.0108, 0.6349], ["O", 0.5797, 0.0421, 0.216], ["O", 0.0235, 0.9885, 0.7595], ["Ga", 0.1835, 0.0671, 0.7118], ["O", 0.8006, 0.0458, 0.8001], ["Ga", 0.6331, 0.4781, 0.4626], ["O", 0.3615, 0.6016, 0.2351], ["Ga", 0.6099, 0.5639, 0.7885], ["Zr", 0.3457, 0.1025, 0.4449], ["O", 0.7848, 0.3224, 0.2396], ["Ga", 0.7192, 0.1609, 0.7793], ["O", 0.845, 0.1681, 0.7167], ["Ga", 0.7228, 0.9885, 0.6831], ["O", 0.6575, 0.2686, 0.7297], ["O", 0.8666, 0.5161, 0.3231], ["Ga", 0.4657, 0.6588, 0.4795], ["O", 0.3998, 0.9489, 0.3887], ["O", 0.9051, 0.2516, 0.5164], ["Ga", 0.5939, 0.1738, 0.2638], ["Ga", 0.2013, 0.7318, 0.4643], ["O", 0.1853, 0.396, 0.5621], ["O", 0.8121, 0.3156, 0.821], ["Ga", 0.0944, 0.2854, 0.3201], ["O", 0.5568, 0.1588, 0.4493], ["Ga", 0.7813, 0.7719, 0.2919], ["O", 0.1348, 0.2098, 0.7004], ["O", 0.9362, 0.1181, 0.349], ["O", 0.8873, 0.7409, 0.2459], ["O", 0.1194, 0.9564, 0.4359], ["O", 0.337, 0.6945, 0.4355], ["Ga", 0.1642, 0.3123, 0.6333], ["Ga", 0.3745, 0.2315, 0.304], ["Ga", 0.481, 0.4518, 0.6656], ["O", 0.4611, 0.0985, 0.6692], ["O", 0.1244, 0.8523, 0.3216], ["O", 0.5495, 0.9114, 0.7107], ["Ga", 0.9648, 0.6412, 0.6528], ["O", 0.699, 0.4548, 0.3971], ["O", 0.1177, 0.2936, 0.7983], ["O", 0.3489, 0.2213, 0.7497], ["O", 0.8203, 0.6785, 0.4757], ["Ga", 0.7641, 0.4734, 0.7323], ["Ga", 0.9636, 0.9989, 0.6222], ["O", 0.8897, 0.4638, 0.6842], ["O", 0.5911, 0.6506, 0.4358], ["O", 0.77, 0.2352, 0.6176], ["O", 0.144, 0.7607, 0.6404], ["Ga", 0.2168, 0.9665, 0.5759], ["O", 0.5201, 0.0462, 0.7915], ["O", 0.4921, 0.7731, 0.535], ["O", 0.1171, 0.1856, 0.4859], ["O", 0.0386, 0.3141, 0.2533], ["Ga", 0.4671, 0.9344, 0.5322], ["O", 0.3243, 0.477, 0.4761], ["H", 0.2921, 0.9373, 0.2257], ["H", 0.6235, 0.9904, 0.2292], ["H", 0.119, 0.3632, 0.2301], ["H", 0.8067, 0.2877, 0.2079], ["H", 0.894, 0.3205, 0.8371], ["H", 0.6722, 0.7922, 0.9169], ["H", 0.4162, 0.5566, 0.8273], ["H", 0.7536, 0.4398, 0.8255]]}, "structure_after_r2scan": {"lattice_angstrom": [[10.97, 0.0, 0.0], [-5.485, 9.5, 0.0], [0.0, 0.0, 25.39]], "sites_fractional": [["W", 0.2225, 0.6779, 0.0602], ["S", 0.8887, 0.3442, 0.9981], ["S", 0.8901, 0.3448, 0.1211], ["W", 0.3895, 0.0116, 0.0607], ["S", 0.0562, 0.6787, 0.9984], ["S", 0.0543, 0.6769, 0.1217], ["W", 0.223, 0.1786, 0.06], ["S", 0.891, 0.8449, 0.9986], ["S", 0.8894, 0.8457, 0.1222], ["W", 0.3892, 0.5116, 0.0604], ["S", 0.0563, 0.1778, 0.9978], ["S", 0.0561, 0.1781, 0.1217], ["W", 0.5567, 0.8452, 0.0603], ["S", 0.2231, 0.5119, 0.9982], ["S", 0.2217, 0.5105, 0.1218], ["W", 0.556, 0.3455, 0.0599], ["S", 0.2231, 0.0113, 0.9986], ["S", 0.2229, 0.0128, 0.1221], ["W", 0.7236, 0.6787, 0.0603], ["S", 0.3892, 0.3454, 0.9982], ["S", 0.3895, 0.3451, 0.1221], ["W", 0.8896, 0.0114, 0.0598], ["S", 0.5562, 0.6781, 0.9987], ["S", 0.5567, 0.6782, 0.1222], ["W", 0.7219, 0.1775, 0.0601], ["S", 0.3896, 0.8451, 0.9986], ["S", 0.3901, 0.8439, 0.1219], ["W", 0.8887, 0.5115, 0.0598], ["S", 0.5553, 0.1777, 0.9983], ["S", 0.5562, 0.1801, 0.1218], ["W", 0.0562, 0.8451, 0.0606], ["S", 0.7226, 0.5121, 0.998], ["S", 0.7227, 0.5115, 0.122], ["W", 0.0563, 0.3445, 0.0596], ["S", 0.7226, 0.0117, 0.9982], ["S", 0.724, 0.0117, 0.1217], ["O", 0.3681, 0.7053, 0.6385], ["O", 0.2206, 0.8335, 0.2185], ["Ga", 0.9141, 0.3118, 0.6658], ["Ga", 0.9748, 0.1357, 0.7643], ["O", 0.8796, 0.6743, 0.711], ["O", 0.286, 0.1193, 0.5299], ["O", 0.8457, 0.7787, 0.3645], ["O", 0.3611, 0.9377, 0.5892], ["O", 0.9587, 0.1715, 0.6222], ["Ga", 0.2441, 0.4795, 0.4107], ["O", 0.7588, 0.8479, 0.8948], ["O", 0.5498, 0.4872, 0.5286], ["O", 0.1618, 0.2945, 0.3879], ["Zr", 0.3322, 0.8722, 0.6689], ["Ga", 0.0263, 0.8194, 0.3845], ["O", 0.7163, 0.7531, 0.7818], ["O", 0.6165, 0.9111, 0.385], ["Ga", 0.0661, 0.4263, 0.5192], ["O", 0.2834, 0.7222, 0.737], ["O", 0.5956, 0.4888, 0.7224], ["O", 0.658, 0.1255, 0.3251], ["O", 0.2575, 0.9545, 0.7276], ["O", 0.8296, 0.9038, 0.6775], ["O", 0.0786, 0.5958, 0.2519], ["O", 0.3163, 0.9068, 0.4876], ["Ga", 0.2786, 0.7049, 0.2469], ["O", 0.5839, 0.6241, 0.6249], ["O", 0.32, 0.1254, 0.3643], ["O", 0.3593, 0.5862, 0.3539], ["Ga", 0.4218, 0.782, 0.3694], ["O", 0.5949, 0.3852, 0.6305], ["Ga", 0.0103, 0.9816, 0.4975], ["Ga", 0.2693, 0.5828, 0.6929], ["O", 0.6054, 0.5904, 0.3029], ["O", 0.8664, 0.9697, 0.4496], ["O", 0.375, 0.0789, 0.2674], ["O", 0.8544, 0.6106, 0.589], ["Zr", 0.9729, 0.1864, 0.4306], ["Zr", 0.8952, 0.453, 0.3992], ["O", 0.0054, 0.399, 0.3444], ["O", 0.4228, 0.472, 0.816], ["Ga", 0.744, 0.0122, 0.3268], ["O", 0.1074, 0.4343, 0.6645], ["Ga", 0.9325, 0.6548, 0.5211], ["O", 0.0804, 0.609, 0.5194], ["Ga", 0.8648, 0.8198, 0.7356], ["Ga", 0.7652, 0.7843, 0.4296], ["Ga", 0.6922, 0.8678, 0.8333], ["O", 0.045, 0.6692, 0.4152], ["O", 0.8851, 0.9736, 0.5546], ["O", 0.7201, 0.8917, 0.2759], ["Ga", 0.5329, 0.7529, 0.6053], ["O", 0.6433, 0.0709, 0.5267], ["Ga", 0.6789, 0.4792, 0.3265], ["O", 0.7404, 0.5134, 0.8045], ["Ga", 0.9444, 0.4261, 0.2786], ["Ga", 0.5956, 0.0775, 0.3949], ["Ga", 0.4132, 0.5353, 0.2913], ["Ga", 0.4423, 0.1246, 0.7435], ["O", 0.0618, 0.4253, 0.4438], ["O", 0.3591, 0.8145, 0.3056], ["O", 0.4268, 0.3086, 0.4584], ["Ga", 0.7247, 0.24, 0.4886], ["Ga", 0.2714, 0.3386, 0.7626], ["O", 0.3337, 0.3357, 0.6148], ["Ga", 0.6639, 0.5367, 0.5855], ["Ga", 0.4465, 0.8459, 0.7752], ["O", 0.3565, 0.4837, 0.7116], ["O", 0.6602, 0.945, 0.6136], ["O", 0.5006, 0.7763, 0.8275], ["Ga", 0.3142, 0.9577, 0.3257], ["Ga", 0.6233, 0.2433, 0.6513], ["O", 0.0487, 0.8531, 0.5354], ["O", 0.5617, 0.3193, 0.291], ["Zr", 0.3153, 0.321, 0.5273], ["Ga", 0.0462, 0.7472, 0.2582], ["O", 0.288, 0.336, 0.2917], ["Ga", 0.8026, 0.1, 0.5686], ["O", 0.7974, 0.2245, 0.4194], ["O", 0.7839, 0.4306, 0.4868], ["O", 0.1257, 0.0073, 0.6343], ["O", 0.5694, 0.0336, 0.2168], ["O", 0.0144, 0.985, 0.7589], ["Ga", 0.1748, 0.063, 0.7112], ["O", 0.7924, 0.0433, 0.8014], ["Ga", 0.6269, 0.4761, 0.4622], ["O", 0.3598, 0.6008, 0.2358], ["Ga", 0.6001, 0.562, 0.7874], ["Zr", 0.3385, 0.0994, 0.4443], ["O", 0.7793, 0.3153, 0.2397], ["Ga", 0.7114, 0.1583, 0.7795], ["O", 0.8372, 0.1643, 0.7172], ["Ga", 0.7156, 0.9852, 0.6831], ["O", 0.6509, 0.2673, 0.73], ["O", 0.8606, 0.5096, 0.3232], ["Ga", 0.4587, 0.6559, 0.4794], ["O", 0.3935, 0.9463, 0.3892], ["O", 0.8983, 0.2499, 0.5165], ["Ga", 0.588, 0.1685, 0.2638], ["Ga", 0.1938, 0.7296, 0.4642], ["O", 0.1765, 0.3902, 0.5622], ["O", 0.8046, 0.3143, 0.8205], ["Ga", 0.0878, 0.2807, 0.3208], ["O", 0.5502, 0.1567, 0.4497], ["Ga", 0.7746, 0.7672, 0.2917], ["O", 0.1304, 0.2085, 0.7001], ["O", 0.9282, 0.1147, 0.3497], ["O", 0.8822, 0.7361, 0.2467], ["O", 0.1124, 0.953, 0.4357], ["O", 0.3295, 0.6915, 0.4357], ["Ga", 0.1567, 0.3083, 0.6331], ["Ga", 0.3692, 0.228, 0.3035], ["Ga", 0.4745, 0.4491, 0.665], ["O", 0.4574, 0.0938, 0.6695], ["O", 0.1187, 0.8492, 0.3214], ["O", 0.5427, 0.9053, 0.711], ["Ga", 0.9578, 0.6378, 0.6528], ["O", 0.6955, 0.453, 0.3974], ["O", 0.1101, 0.2892, 0.7978], ["O", 0.3417, 0.2175, 0.749], ["O", 0.8131, 0.6776, 0.4757], ["Ga", 0.7576, 0.4717, 0.7327], ["Ga", 0.9546, 0.9941, 0.6215], ["O", 0.8823, 0.4602, 0.6843], ["O", 0.5833, 0.6461, 0.4356], ["O", 0.7644, 0.2329, 0.6178], ["O", 0.1371, 0.7567, 0.6402], ["Ga", 0.2087, 0.9621, 0.5752], ["O", 0.5127, 0.0427, 0.7909], ["O", 0.4865, 0.7712, 0.5349], ["O", 0.1098, 0.1816, 0.4863], ["O", 0.0323, 0.3084, 0.2541], ["Ga", 0.4603, 0.9319, 0.5322], ["O", 0.3168, 0.4742, 0.4766], ["H", 0.2882, 0.9341, 0.2247], ["H", 0.6224, 0.9882, 0.2268], ["H", 0.1098, 0.3512, 0.2294], ["H", 0.8013, 0.2809, 0.208], ["H", 0.8801, 0.3157, 0.8404], ["H", 0.6816, 0.7908, 0.9182], ["H", 0.4032, 0.5432, 0.8301], ["H", 0.7458, 0.4432, 0.8267]]}, "definitions": "The barrier for holes is the channel's valence edge less the insulator's, and that for electrons is the insulator's conduction edge less the channel's. By our own rule, the glass's valence edge passes over one filled level for every 20 anions, which in oxides usually puts it 0.2 to 0.7 eV under the highest, and with nitrogen can put it further. Its conduction edge passes over up to as many empty levels that are spread over fewer than ten atoms.", "run_times": ["r²SCAN and HSE06 on the channel in our DFT code, 2 runs (3 to 12 atoms): 22 to 28 s each on 16 vCPUs (AMD EPYC, Intel Xeon).", "melt, quench and vibrations of the glass with PET-MAD, 6 runs (120 atoms): 2,066 to 2,532 s each on 4 vCPUs (AMD EPYC).", "r²SCAN relaxation of the glass in our DFT code, 6 runs (120 atoms): 149 to 357 s each on 16 vCPUs (AMD EPYC, Intel Xeon).", "levels of the glass in our DFT code, once with HSE06 and twice with dielectric-dependent PBE0, 6 runs (120 atoms): 392 to 522 s each on 16 vCPUs (AMD EPYC).", "melt and quench of the film with PET-MAD, 16 runs (142 atoms): 2,165 to 2,818 s each on 4 vCPUs (AMD EPYC).", "relaxation of the sheet on the film with PET-MAD and D3, 16 runs (178 atoms): 409 to 990 s each on 4 vCPUs (AMD EPYC).", "r²SCAN+rVV10 relaxation of the stack in our DFT code, 16 runs (178 atoms): 64 to 151 s each on 16 vCPUs (AMD EPYC, Intel Xeon)."]}